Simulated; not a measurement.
{"formula": "Ta4CS5", "space_group": "C2/m", "property": "relaxed structure and formation energy", "method": {"name": "r²SCAN", "program": "dft", "known_error": "On compounds other than oxides and halides in our tests, it missed measured formation enthalpies by 0.06 eV per atom and volumes by 1.6% on average. Its competing phases and elements may have used any of our builds. Put on one zero, their energies agreed within 0.13 meV per atom in nine of ten, but about one magnetic run in fifty ended in another state."}, "notes": ["A learned potential took the relaxation's first steps, and DFT finished it. No distortion of lower symmetry was looked for, except any that an order of spins or orbitals brings, so the crystal may be unstable against one.", "The values with spin–orbit coupling rest on a further run, with no atom moved. All the others leave it out.", "The hull is built from a list of measured and predicted phases of these elements, in the same method. Most of those were relaxed by a learned potential and then loosely by DFT, which in a few left the potential's cell as it was.", "In our tests the cohesive energies of 22 transition metals missed by 0.4 eV per atom on average, and a compound carries its elements' errors in proportion.", "The states at the Fermi level are averaged over about 0.1 eV.", "A label such as Ta1 counts that element's sites, in the structure's order.", "The formation energy is relative to bcc Ta, graphite and orthorhombic S₈.", "Our list of phases has no other structure of this formula, so none was compared."], "structure": {"cell": {"a": 15.254, "b": 3.363, "c": 6.912, "beta": 103.43}, "sites": [["Ta", "4i", 0.1416, 0, 0.0751], ["Ta", "4i", 0.4987, 0, 0.2106], ["C", "2a", 0, 0, 0], ["S", "2c", 0, 0, 0.5], ["S", "4i", 0.3287, 0, 0.1658], ["S", "4i", 0.338, 0, 0.6609]], "relaxed_in": "r²SCAN", "before_relaxation": {"source": "a calculated one from the Alexandria database", "space_group": "C2/m", "cell": {"a": 15.316, "b": 3.345, "c": 6.958, "beta": 103.27}, "sites": [["Ta", "4i", 0.1423, 0, 0.075], ["Ta", "4i", 0.4987, 0, 0.2124], ["C", "2a", 0, 0, 0], ["S", "2c", 0, 0, 0.5], ["S", "4i", 0.3284, 0, 0.1681], ["S", "4i", 0.3381, 0, 0.6591]]}}, "values": {"formation_energy_eV_per_atom": -1.105, "energy_above_hull_meV_per_atom": 45, "cohesive_energy_eV_per_atom": 6.53, "band_gap_eV": 0.0, "states_at_fermi_level_per_eV_per_atom": 0.16, "unenhanced_sommerfeld_coefficient_mJ_per_K2_per_mol_of_atoms": 0.38, "density_g_per_cm3": 8.63, "volume_Å3_per_atom": 17.24, "magnetic_order": "none", "formation_energy_with_spin_orbit_eV_per_atom": -1.1, "band_gap_with_spin_orbit_eV": 0.0, "states_at_fermi_level_with_spin_orbit_per_eV_per_atom": 0.17, "dimensions_of_bonding": 3, "is_polar": false, "nearest_neighbours_Å": {"Ta–C": 2.1, "Ta–S": 2.44}, "neighbours": {"Ta1": "1 C at 2.10 Å, 5 S (2 at 2.45, 2 at 2.48 and 1 at 2.78 Å) and 4 Ta (2 at 3.06 and 2 at 3.07 Å) [TaCS₅ octahedron, uneven bonds, angles 79 to 100°]", "Ta2": "2 C at 2.23 Å, 4 S (1 at 2.44, 1 at 2.54 and 2 at 2.61 Å) and 5 Ta (1 at 2.92, 2 at 3.06 and 2 at 3.07 Å) [TaC₂S₄ octahedron, angles 80 to 98°]", "C": "6 Ta (2 at 2.10 and 4 at 2.23 Å)", "S1": "4 Ta at 2.61 Å", "S2": "4 Ta (2 at 2.48, 1 at 2.54 and 1 at 2.78 Å)", "S3": "3 Ta (1 at 2.44 and 2 at 2.45 Å)"}, "lowest_mixture_of_other_formulas": [{"formula": "Ta5S8", "space_group": "P6_3/mmc", "share_of_atoms": 0.52, "formation_energy_eV_per_atom": -1.24, "structure_is_by_analogy": true}, {"formula": "Ta2CS2", "space_group": "P3m1", "share_of_atoms": 0.45, "formation_energy_eV_per_atom": -1.077, "structure_is_from": "our own calculations"}, {"formula": "Ta2C", "space_group": "P-3m1", "share_of_atoms": 0.03, "formation_energy_eV_per_atom": -0.698, "structure_is_from": "the Materials Project"}], "energy_above_that_mixture_meV_per_atom": 45}, "notes_on_the_results": {"notes": ["Through its 1 C and 5 S, Ta1 shares edges with 8 Ta, and corners with 2 Ta (Ta–C/S–Ta 174 to 180°). Through its 2 C and 4 S, Ta2 shares edges with 8 Ta, and corners with 5 Ta (Ta–C/S–Ta 174 to 180°).", "No lower state came from starting with parallel spins.", "Its electrons could fill whole bands, but these overlap the next by at least 1.75 eV."]}, "run_times": {"relaxation_and_ground_state": ["The learned potential PET-MAD, first guess at the structure, which DFT may not use (10 atoms): 18 s on 4 vCPUs (AMD EPYC).", "r²SCAN single point, 2 runs (10 atoms): 10 s (192 k-points, light settings) and 11 s (60 k-points, spin-polarised) on 4 vCPUs (AMD EPYC).", "r²SCAN single point, 3 runs (10 atoms): from 6 s (192 k-points, spin-polarised, light settings) to 7 s (525 k-points) on 16 vCPUs (AMD EPYC), summing to 20 s.", "r²SCAN relaxation (10 atoms, 240 k-points, 7 steps): 11 s on 16 vCPUs (AMD EPYC).", "r²SCAN single point with band energies (10 atoms, 288 k-points, bands at 348 k-points): 12 s on 16 vCPUs (AMD EPYC).", "r²SCAN single point with density of states (10 atoms, 120 k-points, 960-point k-mesh for the density of states): 8 s on 16 vCPUs (AMD EPYC).", "r²SCAN+SOC single point with density of states (10 atoms, 120 k-points, 960-point k-mesh for the density of states): 26 s on 16 vCPUs (AMD EPYC).", "Together these used 23 vCPU-minutes."]}}